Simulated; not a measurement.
{"formula": "ScNi2", "space_group": "Fd-3m", "property": "a structure, formation energy and energy above competing phases from up to four learned potentials", "method": {"name": "a look by learned potentials, starting from the crystal as relaxed in r²SCAN", "program": "UPET 0.3.1; MACE 0.3.16; ASE 3.30", "run_in": "the learned potential PET-OMATPES", "as_run": ["Learned potentials relaxed the crystal again, with its symmetry kept, so the structure and all values here come from their relaxations and not from DFT's. They give no moments and no gap. This is PET-OMATPES's structure."], "in_general": "Up to four learned potentials, and not DFT, relax the crystal, its elements and its likeliest competing phases: PET-MAD 1.6 and PET-OMATPES, which learned r²SCAN, and PET-OMat and MACE-MPA-0, which learned PBE. The first that suits it gives the values. None has dispersion or tells magnetic orders apart. For nine in ten dense, nonmagnetic crystals, volume was within 1% of r²SCAN's, and energy above competing phases within 25 meV per atom. ASE relaxes each structure, and our own scripts compare their energies. A gas is taken as a solid, with a fixed correction to r²SCAN's gas in the potentials that learned that functional."}, "notes": ["potential | learned from | space group | volume (Å³ per atom) | formation energy (eV per atom) | height above the lowest mixture (meV per atom) | height above the formula's lowest other listed structure (meV per atom)", "Fixed settings of the potentials' relaxations of a crystal and its competing phases, unless a run says otherwise: BFGS moves the atoms and the cell together, in steps of up to 0.15 Å, until the forces are under 0.003 eV/Å or ten energies in a row lie within 0.04 meV per atom. It stops after 300 steps, or fewer in a cell of over 20 atoms, and has then settled only if its energy moved by under 2 meV per atom in the last fifth of those steps."], "values": {"volume_in_a_learned_potential_at_its_own_relaxed_structure_in_Å³_per_atom": 13.42, "formation_energy_in_a_learned_potential_at_its_own_relaxed_structures_in_eV_per_atom": -0.479, "energy_above_competing_phases_in_a_learned_potential_at_its_own_relaxed_structures_in_meV_per_atom": -65}, "structure": {"origin_choice": 2, "cell": {"a": 6.848}, "sites": [["Sc", "8a", 0.125, 0.125, 0.125], ["Ni", "16d", 0.5, 0.5, 0.5]], "relaxed_in": "r²SCAN", "starting_structure": "a measured one from the Crystallography Open Database"}, "notes_on_the_results": {"notes": ["Learned potentials relaxed the crystal again, with its symmetry kept, so the structure and all values here come from their relaxations and not from DFT's. They give no moments and no gap. This is PET-OMATPES's structure.", "Relaxed ScNi₂: space group Fd-3m, 6 atoms in the primitive cell, 13.42 Å³ per atom, 6.70 g/cm³", "{\"group\": \"Fd-3m\", \"origin\": 2, \"cell\": {\"a\": 6.855}, \"sites\": [[\"Sc\", \"8a\", 0.125, 0.125, 0.125], [\"Ni\", \"16d\", 0.5, 0.5, 0.5]]}", "Neighbours: Sc has 12 Ni at 2.84 Å and 4 Sc at 2.97 Å. Ni has 6 Ni at 2.42 Å and 6 Sc at 2.84 Å [icosahedron].", "PET-OMATPES | r²SCAN | Fd-3m | 13.42 | −0.479 | −65 | −8", "PET-OMat | PBE | Fd-3m | 13.65 | −0.519 | −63 | −6", "MACE-MPA-0 | PBE | Fd-3m | 13.65 | −0.521 | −66 | −9", "Each potential's energies are on its own scale. It relaxed the elements too, and the listed phases that were likeliest to compete: 8 compounds of other formulas and 2 other structures of this formula. In PET-OMATPES the energy above these competing phases is −65 meV per atom, which is the height above the mixture.", "PET-MAD is left out, since it learned from calculations without spin. Given the above, the following numbers count as no result, and can be far off. PET-MAD gave a volume of 13.40 Å³ per atom, a formation energy of −0.576 eV per atom, a height of −68 meV per atom above the lowest mixture and a height of −17 meV per atom above the formula's lowest other listed structure.", "In each potential, the lowest mixture is 67% ScNi₃ (structure by analogy, space group R-3m) and 33% ScNi (from the Materials Project, space group Pm-3m), by atoms. In each potential, the formula's lowest other listed structure is ScNi₂ (structure by analogy, space group P6_3/mmc).", "Relaxing the crystal took 2 steps in PET-OMATPES (from PET-OMat's result), 3 steps in PET-OMat and 3 steps in MACE-MPA-0."]}, "run_times": {"this_calculation": ["The learned potentials MACE-MPA-0, PET-MAD, PET-OMat and PET-OMATPES, relaxation in each, 15 runs: from 19 s (6 atoms) to 57 s (36 atoms) on 4 vCPUs (AMD EPYC), summing to 7.4 min."]}}